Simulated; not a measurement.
{"formula": "BaMoO4", "space_group": "I4_1/a", "property": "the electronic and static permittivities, Born charges and optical vibrations at Γ", "method": {"name": "the dielectric response, starting from the crystal as relaxed in HSE06+D3", "program": "our DFT code", "run_in": "HSE06+D3", "as_run": ["Our DFT code calculated the response to a field and the vibrations at Γ by perturbation theory in HSE06+D3, for the relaxed crystal. The force constants come from a coarser k-mesh than usual, and are corrected by the change that r²SCAN shows between the two."], "by_quantity": ["birefringence: HSE06+D3, of the electrons alone, at long wavelengths; in size", "refractive index: HSE06+D3, of the electrons alone, at long wavelengths"], "in_general": "Perturbation theory gives the electronic permittivity and, except in most magnets, the Born charges. Where it can't take the ground state's functional, another stands in. Harmonic vibrations give the ions' part. Against measurements, r²SCAN's electronic permittivity was typically 5% off (HSE06's 2%), at worst 31% high or 66% low, and the top frequency 3%. Across 120 crystals, r²SCAN's static permittivity was typically 4% off below 20, and 21% above. Our DFT code gives the electrons' response and force constants. A repeat uses VASP. Our own scripts take slopes where runs give only forces or Berry phases, impose symmetry and sum rules, find the modes, and apply Gonze and Lee's formulas."}, "notes": ["Our DFT code calculated the response to a field and the vibrations at Γ by perturbation theory in HSE06+D3, for the relaxed crystal. The force constants come from a coarser k-mesh than usual, and are corrected by the change that r²SCAN shows between the two."], "values": {"electronic_permittivity": 3.28, "static_permittivity": 9.3, "refractive_index": 1.812, "birefringence": 0.007, "lowest_optical_vibration_at_Γ_in_cm⁻¹": 81, "highest_vibration_at_Γ_without_the_longitudinal_shift_in_cm⁻¹": 946, "highest_vibration_at_Γ_with_the_longitudinal_shift_in_cm⁻¹": 946}, "structure": {"origin_choice": 2, "cell": {"a": 5.566, "c": 12.615}, "sites": [["Ba", "4a", 0, 0.25, 0.125], ["Mo", "4b", 0, 0.25, 0.625], ["O", "16f", 0.1214, 0.0178, 0.7026]], "relaxed_in": "HSE06+D3", "starting_structure": "a measured one from the Crystallography Open Database"}, "notes_on_the_results": {"notes": ["Electronic permittivity ε∞, with the ions held: 3.29 in the plane of a and b and 3.27 along c, with a mean of 3.28. Well below the gap and above the vibrations, the mean gives a refractive index of 1.812, and the birefringence is 0.007, with the lower index for a field along c.", "Born charges in e, as means over directions: Ba +3.04, Mo +4.28, O −1.83 (principal values −3.45, −1.17 and −0.88).", "Static permittivity, with the ions free and the cell held: 10.0 in the plane of a and b and 7.88 along c, with a mean of 9.30. Of the 6.01 that the ions add to the mean, 2.59 comes from the vibration at 103 cm⁻¹ (kinetic energy 65% O and 27% Ba), 1.07 from that at 147 cm⁻¹ (54% O, 27% Ba and 20% Mo) and 1.01 from that at 130 cm⁻¹ (53% Ba, 32% Mo and 15% O). The polar vibrations' mean frequency, weighted by what each adds and taken over inverse squares, is 130 cm⁻¹.", "Optical vibrations at Γ, without the longitudinal shift, run from 81 to 946 cm⁻¹, and number 33. The lowest one's kinetic energy is 52% Mo, 27% Ba and 21% O, and the highest one's 100% O. With the field that a long polar wave brings, the highest frequency in any direction is 946 cm⁻¹, and that vibration's kinetic energy is 79% O and 21% Mo."]}, "run_times": {"this_calculation": ["Our DFT code, HSE06+D3 DFPT Γ-point phonons with their ground state (12 atoms, 3×3×3 k-mesh): 3.7 min on 16 vCPUs (Intel Xeon).", "Our DFT code, r²SCAN DFPT Γ-point phonons with their ground state, 2 runs (12 atoms): 79 s (3×3×3 k-mesh) and 5.0 min (4×4×4 k-mesh) on 16 vCPUs (Intel Xeon).", "Our DFT code, HSE06 single point (12 atoms, 16 k-points): 9 s on 16 vCPUs (Intel Xeon).", "Our DFT code, HSE06 DFPT permittivity and Born charges with their ground state (12 atoms, 16 k-points): 3.0 min on 16 vCPUs (Intel Xeon).", "Together these used 3.5 vCPU-hours."]}}